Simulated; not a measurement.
{"formula": "AgNiP4O12", "space_group": "C2/c", "property": "electric field gradients and quadrupole couplings", "method": {"name": "r²SCAN+U (U = 2.4 eV on Ni)", "program": "our DFT code", "known_error": "In our tests on 74 crystals, none a known magnet or with a U, 83 quadrupole couplings lay typically 10% from the measured ones, but small ones can be far off, and in four salts with nearly degenerate d orbitals Fe's Mössbauer splittings were mostly 1.6 to 3 times too large."}, "notes": ["The gradients are for atoms at rest. Vzz is the tensor's principal value of largest size. A coupling is the size of eQVzz/h, for the isotope's tabulated quadrupole moment Q (Stone, IAEA, INDC(NDS)-0833, 2021). A site's number counts its element's sites in the structure's order.", "The gradient at Ni is less sure than the known error says. In our repeats of gradients over 0.3 × 10²¹ V/m² that passed our other checks, our DFT code's and VASP's sizes differed by over a quarter at 17 of 48 sites of Ni and 12 of 44 of Ir, against 4% of all others.", "The gradients are those of the magnetic state, whose order, uneven filling of the orbitals or slight distortion can give a site a gradient or an asymmetry that the structure's symmetry forbids. Where it makes a site's atoms differ, the largest is given. An NQR line leaves out the hyperfine field of that order, which would split it.", "The remaining notes are on the crystal's structure and ground state.", "r²SCAN+U can choose the wrong magnetic order, or give one to a crystal that really has none."], "caution": "Some of these results are doubtful; see the notes after them.", "structure": {"cell": {"a": 12.395, "b": 8.358, "c": 9.7, "beta": 117.08}, "sites": [["Ag", "4e", 0, 0.5483, 0.25], ["Ni", "4c", 0.25, 0.25, 0], ["P", "8f", 0.0085, 0.2337, 0.4752], ["P", "8f", 0.1842, -0.0069, 0.7001], ["O", "8f", 0.0568, 0.3744, 0.4284], ["O", "8f", 0.0571, 0.2601, 0.9271], ["O", "8f", 0.0786, 0.1338, 0.1736], ["O", "8f", 0.1192, 0.1155, 0.559], ["O", "8f", 0.2214, 0.4084, 0.8276], ["O", "8f", 0.2195, 0.0707, 0.8503]], "relaxed_in": "r²SCAN+U (U = 2.4 eV on Ni)", "starting_structure": "a guess, made by putting other elements into another crystal's structure, and relaxing or resizing it with learned potentials"}, "values": {"sites": {"Ag": {"Vzz_1e21_V_per_m2": -17.8, "asymmetry": 0.0}, "Ni": {"Vzz_1e21_V_per_m2": 6.27, "asymmetry": 0.14, "isotope": "61Ni", "quadrupole_coupling_size_MHz": 24.6, "highest_NQR_line_MHz": 12.3}, "P1": {"Vzz_1e21_V_per_m2": -6.28, "asymmetry": 0.61}, "P2": {"Vzz_1e21_V_per_m2": -8.08, "asymmetry": 0.6}, "O1": {"Vzz_1e21_V_per_m2": 10.1, "asymmetry": 0.43, "Vzz_axis": "at 16° to its shortest bond (to P)", "isotope": "17O", "quadrupole_coupling_size_MHz": 6.24, "highest_NQR_line_MHz": 1.81}, "O2": {"Vzz_1e21_V_per_m2": 8.55, "asymmetry": 0.92, "Vzz_axis": "towards a neighbouring P", "isotope": "17O", "quadrupole_coupling_size_MHz": 5.29, "highest_NQR_line_MHz": 1.42}, "O3": {"Vzz_1e21_V_per_m2": 13.4, "asymmetry": 0.42, "Vzz_axis": "at 24° to its shortest bond (to P)", "isotope": "17O", "quadrupole_coupling_size_MHz": 8.3, "highest_NQR_line_MHz": 2.41}, "O4": {"Vzz_1e21_V_per_m2": 14.6, "asymmetry": 0.16, "Vzz_axis": "at 17° to its shortest bond (to P)", "isotope": "17O", "quadrupole_coupling_size_MHz": 9.05, "highest_NQR_line_MHz": 2.7}, "O5": {"Vzz_1e21_V_per_m2": 9.07, "asymmetry": 0.45, "Vzz_axis": "towards a neighbouring P", "isotope": "17O", "quadrupole_coupling_size_MHz": 5.62, "highest_NQR_line_MHz": 1.62}, "O6": {"Vzz_1e21_V_per_m2": 9.95, "asymmetry": 0.1, "Vzz_axis": "towards a neighbouring P", "isotope": "17O", "quadrupole_coupling_size_MHz": 6.16, "highest_NQR_line_MHz": 1.84}}}, "ground_state": {"method": "r²SCAN+U", "program": "our DFT code", "energy_above_hull_meV_per_atom": 3, "magnetic_order": "antiferromagnetic"}, "notes_on_the_results": {"notes": ["By Löwdin's projections, O1's p orbital along the axis of Vzz holds 1.55 electrons, and the two across it 1.77 each on average; O3's p orbital along the axis of Vzz holds 1.48 electrons, and the two across it 1.80 each on average; O4's p orbital along the axis of Vzz holds 1.48 electrons, and the two across it 1.82 each on average. These counts move charge from anions to cations, so they compare only between sites with like neighbours, and to about 0.03 electron. In our tests such counts followed large changes of a gradient, but not always those of about 10%.", "Where the asymmetry is near 1, Vzz's sign and axis say little.", "The remaining notes are on the crystal's structure and ground state.", "The crystal has moments on Ag, which has no U, and in our tests on such compounds the gap in r²SCAN+U was typically a third of HSE06's."]}, "run_times": {"this_property": ["Our DFT code, r²SCAN+U single point with electric field gradients (72 atoms, 48 k-points, spin-polarised): 3.4 min on 16 vCPUs (AMD EPYC).", "Our DFT code, r²SCAN+U single point (72 atoms, 48 k-points, spin-polarised): 5.2 min on 16 vCPUs (AMD EPYC).", "Together these used 2.3 vCPU-hours."]}}